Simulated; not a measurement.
{"series": "The step along [0-11] (that of faces tilted towards (100)) between (211) terraces, on the (833) faces of bcc crystals", "what_changes": "the crystal", "about": "These values are gathered from the members' own records, and the series may have further members that aren't given here. A pair of members is compared in the methods that have both. The methods disagree on it if two put it in opposite orders, each by more than any stated margin, and it's otherwise too close to tell if one is within that margin. Signs are counted likewise. A percentage is null where the mean size is within the margin. Agreement between methods doesn't show that they're right.", "quantities": [{"quantity": "the step's energy, in meV/Å", "methods_and_checks": ["Single points in VASP on PBEsol's structures, each stretched to the method's own bulk lattice, at 0 K and with no reconstruction. The slabs are about 18 Å thick, with 0.3 eV of smearing. The method missed our check against 13 measured step energies: r²SCAN+rVV10 was within 20% on Cu, Ag, Pt and Pb, but far off on TiN(111) and Nb(110). Its dipoles were 28% and 76% under two measured ones."], "members": [{"member": "Mo", "r²SCAN+rVV10": 113.0, "PBEsol": 105.5, "RPBE": 93.4, "LDA": 108.4}, {"member": "W", "r²SCAN+rVV10": 160.0, "PBEsol": 147.4, "RPBE": 135.3, "LDA": 148.4}], "agreement": {"margin": 3.0, "all methods": {"on_each_member's_sign": {"agree": 2, "disagree": 0}, "on_each_pair's_order": {"agree": 1, "disagree": 0}}, "PBEsol against r²SCAN+rVV10": {"on_each_member's_sign": {"agree": 2, "disagree": 0}, "on_each_pair's_order": {"agree": 1, "disagree": 0}, "mean_difference": -10.0, "mean_absolute_difference_as_percent_of_the_mean_size": 7.4, "mean_absolute_difference_in_changes_between_members_as_percent_of_their_mean_size": 10.9}, "RPBE against r²SCAN+rVV10": {"on_each_member's_sign": {"agree": 2, "disagree": 0}, "on_each_pair's_order": {"agree": 1, "disagree": 0}, "mean_difference": -22.1, "mean_absolute_difference_as_percent_of_the_mean_size": 16.2, "mean_absolute_difference_in_changes_between_members_as_percent_of_their_mean_size": 10.9}, "LDA against r²SCAN+rVV10": {"on_each_member's_sign": {"agree": 2, "disagree": 0}, "on_each_pair's_order": {"agree": 1, "disagree": 0}, "mean_difference": -8.1, "mean_absolute_difference_as_percent_of_the_mean_size": 5.9, "mean_absolute_difference_in_changes_between_members_as_percent_of_their_mean_size": 14.9}}}, {"quantity": "the step's dipole, in debye for each period", "methods_and_checks": ["Single points in VASP on PBEsol's structures, each stretched to the method's own bulk lattice, at 0 K and with no reconstruction. The slabs are about 18 Å thick, with 0.3 eV of smearing. The method missed our check against 13 measured step energies: r²SCAN+rVV10 was within 20% on Cu, Ag, Pt and Pb, but far off on TiN(111) and Nb(110). Its dipoles were 28% and 76% under two measured ones."], "members": [{"member": "Mo", "r²SCAN+rVV10": 0.169, "PBEsol": 0.149, "RPBE": 0.157, "LDA": 0.141}, {"member": "W", "r²SCAN+rVV10": 0.225, "PBEsol": 0.197, "RPBE": 0.213, "LDA": 0.18}], "agreement": {"margin": 0.02, "all methods": {"on_each_member's_sign": {"agree": 2, "disagree": 0}, "on_each_pair's_order": {"agree": 1, "disagree": 0}}, "PBEsol against r²SCAN+rVV10": {"on_each_member's_sign": {"agree": 2, "disagree": 0}, "on_each_pair's_order": {"agree": 1, "disagree": 0}, "mean_difference": -0.024, "mean_absolute_difference_as_percent_of_the_mean_size": 12.2, "mean_absolute_difference_in_changes_between_members_as_percent_of_their_mean_size": 14.3}, "RPBE against r²SCAN+rVV10": {"on_each_member's_sign": {"agree": 2, "disagree": 0}, "on_each_pair's_order": {"agree": 1, "disagree": 0}, "mean_difference": -0.012, "mean_absolute_difference_as_percent_of_the_mean_size": 6.1, "mean_absolute_difference_in_changes_between_members_as_percent_of_their_mean_size": 0.0}, "LDA against r²SCAN+rVV10": {"on_each_member's_sign": {"agree": 2, "disagree": 0}, "on_each_pair's_order": {"agree": 1, "disagree": 0}, "mean_difference": -0.0365, "mean_absolute_difference_as_percent_of_the_mean_size": 18.5, "mean_absolute_difference_in_changes_between_members_as_percent_of_their_mean_size": 30.4}}}]}